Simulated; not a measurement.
{"formula": "TaNiSe2", "space_group": "P2_1/c", "property": "Bader charges", "method": {"name": "r²SCAN+rVV10, with Bader's analysis of the density", "program": "our DFT code", "known_error": "In our tests on over 100 crystals, our DFT code's and VASP's mean charges of an element differed by 0.01 e in the median, and by about 0.3 e at most, in perchlorates, where our DFT code's match a calculation with all the electrons."}, "notes": ["A Bader charge is not an oxidation state: in a salt it's usually smaller, and in an alloy it also counts how the atoms share the space.", "Our own script averages the atoms' charges, and gives any maximum of the density on a bond between two like atoms of a non-metal or metalloid to those atoms.", "Electrons between the atoms, as in an electride, count as an atom's unless the density has a maximum there.", "The values leave out spin–orbit coupling."], "values": {"mean_charges_e": {"Ni": -0.04, "Ta": 1.43, "Se": -0.7}, "mean_basin_volumes_Å3": {"Ni": 11.5, "Ta": 13.7, "Se": 26.0}}, "structure": {"cell": {"a": 7.77, "b": 6.018, "c": 7.674, "beta": 120.72}, "sites": [["Ni", "4e", 0.1298, 0.1412, 0.067], ["Ta", "4e", 0.0198, 0.5182, 0.2072], ["Se", "4e", 0.2179, 0.7485, 0.0848], ["Se", "4e", 0.316, 0.2477, 0.4123]], "relaxed_in": "r²SCAN+rVV10", "starting_structure": "a calculated one from the Alexandria database"}, "ground_state": {"method": "r²SCAN+rVV10", "program": "our DFT code", "energy_above_hull_meV_per_atom": 75, "magnetic_order": "none"}, "run_times": {"this_property": ["Our DFT code, r²SCAN+rVV10 single point with Bader charges (16 atoms, 300 k-points): 56 s on 16 vCPUs (Intel Xeon)."]}}